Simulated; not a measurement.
{"formula": "CrMo2Se2S4", "space_group": "R3m", "property": "lattice thermal conductivity", "of": {"temperature_K": 300}, "method": {"name": "the phonons' Boltzmann equation with three-phonon, four-phonon and isotope scattering but none by spins, and wave-like tunnelling between branches, on forces from r²SCAN+rVV10", "program": "The DFT code, phono3py 4.13 and FourPhonon 1.3, with our own scripts for the force constants", "known_error": "In our test of r²SCAN+rVV10 near 300 K on 14 crystals of layers or chains, and none of molecules, it was typically a factor of 1.4 from the measured value, and mostly too high. None of those was a metal or a magnet, or held hydrogen."}, "notes": ["The conductivity is a mean over directions, for the perfect lattice as it is at 0 K, whether or not that survives to this temperature.", "The force constants were fitted to the forces in 40 randomly displaced supercells, without the long-range forces of Born charges, for which the crystal's gap in r²SCAN+rVV10 is too narrow.", "The strongest bonds set the cubic forces' share, which says little of a loosely held atom.", "The carriers' medians are weighted by the heat that each mode carries, and that of the free path needn't be the product of the other two. These medians follow whichever modes still carry the heat, so more scattering can raise them.", "Branches are counted from the lowest at each wavevector.", "The phonons' mesh has 1,089 wavevectors, and a listed mode's share of the heat is that of all its equivalent wavevectors together. The modes nearest Γ also stand for the longer waves that the mesh misses, so their shares, and those of the lowest frequencies, depend on the mesh.", "The grains' walls are taken to scatter every phonon.", "The crystal is taken as perfectly ordered, and any mixing of its elements on one kind of site, as in a solid solution, would usually lower the conductivity, and greatly if their masses differ widely.", "An element's sites are numbered in the order in which the structure lists them.", "The heat capacity and the diffusivity too are the vibrations' alone.", "Wavevectors q are in the reciprocal axes of the conventional cell.", "The remaining notes are on the crystal's structure and ground state.", "r²SCAN+rVV10 can choose the wrong magnetic order, or give one to a crystal that really has none."], "caution": "Some of these results are doubtful; see the notes after them.", "structure": {"cell": {"a": 3.203, "c": 56.737}, "sites": [["Cr", "3a", 0, 0, 0], ["Mo", "3a", 0, 0, 0.2213], ["Mo", "3a", 0, 0, 0.4454], ["Se", "3a", 0, 0, 0.3052], ["Se", "3a", 0, 0, 0.3615], ["S", "3a", 0, 0, 0.0849], ["S", "3a", 0, 0, 0.1394], ["S", "3a", 0, 0, 0.5274], ["S", "3a", 0, 0, 0.5819]], "relaxed_in": "r²SCAN+rVV10", "starting_structure": "a calculated one from the Alexandria database"}, "values": {"conductivity_W_per_m_K": 48, "conductivity_by_axis_W_per_m_K": null, "isotopically_pure_conductivity_W_per_m_K": 56, "conductivity_in_100_nm_grains_W_per_m_K": 21, "frequency_below_which_heat_is_carried_in_100_nm_grains_cm-1": {"50%": 115, "90%": 174}, "percent_of_heat_by_the_lowest_three_branches_in_100_nm_grains": 28, "lattice_thermal_diffusivity_mm2_per_s": 25, "isochoric_heat_capacity_MJ_per_m3_K": 1.92, "heat_carriers": {"median_free_path_nm": 140, "median_speed_km_per_s": 3.5, "median_lifetime_ps": 30, "percent_of_heat_capacity_that_carries_half_the_heat": 4.8}, "frequency_below_which_heat_is_carried_cm-1": {"50%": 91, "90%": 167}, "percent_of_heat_by_frequency_cm-1": {"0 to 80": 39, "80 to 100": 14, "100 to 120": 14, "120 to 140": 15, "140 to 160": 6, "160 to 180": 6, "over 180": 5}, "percent_of_heat_by_branch": {"1": 11, "2": 8, "3": 11, "4": 12, "5": 10, "6": 9, "7 to 27": 40}, "modes_that_carry_the_most_heat": [{"branch": 8, "at": "q = (1/11, 0, 0)", "equivalent_wavevectors": 6, "frequency_cm-1": 73, "speed_km_per_s": 6.2, "lifetime_ps": 43, "percent_of_heat": 1.2}, {"branch": 8, "at": "q = (1/11, 0, 1/3)", "equivalent_wavevectors": 6, "frequency_cm-1": 73, "speed_km_per_s": 6.2, "lifetime_ps": 43, "percent_of_heat": 1.2}, {"branch": 8, "at": "q = (0, 1/11, 1/3)", "equivalent_wavevectors": 6, "frequency_cm-1": 73, "speed_km_per_s": 6.2, "lifetime_ps": 43, "percent_of_heat": 1.2}, {"branch": 8, "at": "q = (1/11, 0, 2/3)", "equivalent_wavevectors": 6, "frequency_cm-1": 73, "speed_km_per_s": 6.2, "lifetime_ps": 44, "percent_of_heat": 1.1}, {"branch": 8, "at": "q = (0, 1/11, 2/3)", "equivalent_wavevectors": 6, "frequency_cm-1": 73, "speed_km_per_s": 6.2, "lifetime_ps": 44, "percent_of_heat": 1.1}, {"branch": 8, "at": "q = (1/11, 0, 1)", "equivalent_wavevectors": 6, "frequency_cm-1": 73, "speed_km_per_s": 6.2, "lifetime_ps": 45, "percent_of_heat": 0.9}, {"branch": 8, "at": "q = (1/11, 0, 4/3)", "equivalent_wavevectors": 6, "frequency_cm-1": 73, "speed_km_per_s": 6.2, "lifetime_ps": 45, "percent_of_heat": 0.8}, {"branch": 8, "at": "q = (1/11, 1/11, 1)", "equivalent_wavevectors": 12, "frequency_cm-1": 119, "speed_km_per_s": 5.4, "lifetime_ps": 31, "percent_of_heat": 0.7}], "heat_capacity_weighted_anharmonic_linewidth_percent_of_frequency": 0.34, "cubic_forces_at_classical_thermal_displacements_percent_of_harmonic": 12, "four_phonon_percent_of_heat_carrying_phonons_scattering": 3, "tunnelling_percent_of_conductivity": 0}, "ground_state": {"method": "r²SCAN+rVV10", "program": "dft", "energy_above_hull_meV_per_atom": 62, "magnetic_order": "antiferromagnetic"}, "notes_on_the_results": {"notes": ["The values by direction aren't settled, since the mesh of phonons is too coarse for them.", "The forces are those of the antiferromagnetic state that was calculated, at 0 K. Its spins then have less symmetry than the crystal, so the fit averages the force constants over their domains, and misses the harmonic forces by 2.6%. Heat that the spins carry is left out, and so is their scattering of phonons. That scattering would lower the lattice's part, above all where the spins are disordered. In our test at 300 K, MnF₂, MnO and MnTe, and NiO and Fe₂O₃ with a U, came out at 0.7 to 1.4 times their measured conductivities, but Cr₂O₃ at 3.4 times.", "The conductivity would be 5% higher without four-phonon scattering, and 21% lower in the relaxation-time approximation.", "Our own correction for the longest sound waves, which phono3py's mesh samples poorly, gives 4% of the conductivity.", "By the fitted force constants, the lowest optical mode at Γ is 22 cm⁻¹, moving the atoms mostly perpendicular to c, with 45% of its kinetic energy on Se (23% on Se2 and 22% on Se1), 24% on Mo (15% on Mo1), 16% on S and 15% on Cr; and the lowest mode of the waves that double the cell, at q = (0, 0, 3/2), is 12 cm⁻¹, moving the atoms mostly perpendicular to c, with 40% of its kinetic energy on Se (21% on Se1 and 20% on Se2), 28% on Mo (27% on Mo1), 19% on S and 13% on Cr. Under 40 cm⁻¹ the fit can be off by tens of cm⁻¹, and can hide a weak instability. A mode can be low because its atoms are heavy, so these shares needn't show which atom is held most loosely.", "A separate calculation of its harmonic spectrum, by frozen waves, found no imaginary mode at its own wavevectors.", "The remaining notes are on the crystal's structure and ground state.", "The crystal's relaxation began in space group P3m1 with 9 atoms in the primitive cell, and didn't keep that symmetry.", "Calculated moments can open a gap as narrow as this crystal's in one that is really a metal, as r²SCAN's do in TaSe₂, though a real gap may also be wider."]}, "run_times": {"this_property": ["Drawing of randomly displaced supercells: 3 s on 4 vCPUs (Intel Xeon).", "r²SCAN+rVV10 single point, 42 runs (spin-polarised): from 2.5 min (108 atoms, 12 k-points) to 9.8 min (180 atoms, 12 k-points) on 16 vCPUs, summing to 3.5 h.", "r²SCAN+rVV10 single point, 2 runs (180 atoms, 24 k-points, spin-polarised): 10 to 12 min each on 32 vCPUs (Intel Xeon).", "phono3py and FourPhonon, phonon Boltzmann transport with three-phonon scattering and randomly sampled four-phonon processes, after a fit of force constants to given forces (9 atoms, 1,089 three-phonon q-points): 6.0 min on 16 vCPUs (AMD EPYC).", "Together these used 69 vCPU-hours."]}}